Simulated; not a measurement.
{"formula": "Cr6CN", "space_group": "P-1", "property": "relaxed structure and formation energy", "method": {"name": "r²SCAN", "program": "dft", "known_error": "On magnetic metals in our tests, it missed measured formation enthalpies by 0.08 eV per atom and volumes by 2% on average. Its competing phases and elements may have used any of our builds. Put on one zero, their energies agreed within 0.13 meV per atom in nine of ten, but about one magnetic run in fifty ended in another state."}, "notes": ["A learned potential took the relaxation's first steps, and DFT finished it. No distortion of lower symmetry was looked for, except any that an order of spins or orbitals brings, so the crystal may be unstable against one.", "The hull is built from a list of measured and predicted phases of these elements, in the same method. Most of those were relaxed by a learned potential and then loosely by DFT, which in a few left the potential's cell as it was.", "In our tests the cohesive energies of 22 transition metals missed by 0.4 eV per atom on average, and a compound carries its elements' errors in proportion.", "A label such as Cr1 counts that element's sites, in the structure's order.", "Our list of phases has no other structure of this formula, so none was compared.", "A non-collinear magnetic order, of which none was calculated, may be lower.", "r²SCAN can give a metal moments that are too large, or that the real one lacks, and can choose the wrong order.", "r²SCAN puts the magnetic metals Cr, Fe and Co too low in energy beside many of their compounds, so this crystal's energy above the hull may be too high."], "caution": "Some of these results are doubtful; see the notes after them.", "structure": {"cell": {"a": 4.634, "b": 4.842, "c": 5.177, "alpha": 66.2, "beta": 65.65, "gamma": 61.85}, "sites": [["Cr", "2i", 0.0397, 0.7534, 0.7403], ["Cr", "2i", 0.2826, 0.5924, 0.2113], ["Cr", "2i", 0.4011, 0.1034, 0.7175], ["C", "1a", 0, 0, 0], ["N", "1h", 0.5, 0.5, 0.5]], "relaxed_in": "r²SCAN", "before_relaxation": {"source": "a calculated one from the Alexandria database", "space_group": "R-3", "cell": {"a": 4.684, "c": 13.077}, "sites": [["Cr", "18f", 0.0009, 0.3222, 0.2491], ["C", "3a", 0, 0, 0], ["N", "3b", 0, 0, 0.5]]}}, "values": {"formation_energy_eV_per_atom": -0.066, "energy_above_hull_meV_per_atom": 151, "cohesive_energy_eV_per_atom": 4.23, "band_gap_eV": 0.0, "states_at_fermi_level_per_eV_per_atom": 0.26, "unenhanced_sommerfeld_coefficient_mJ_per_K2_per_mol_of_atoms": 0.61, "density_g_per_cm3": 6.23, "volume_Å3_per_atom": 11.26, "magnetic_order": "antiferromagnetic", "kind_of_order_is_decided_in_this_method": true, "net_moment_μB_per_formula_unit": 0.0, "dimensions_of_bonding": 3, "is_polar": false, "nearest_neighbours_Å": {"Cr–N": 1.93, "Cr–C": 1.95}, "neighbours": {"Cr1": "1 C at 2.04 Å, 1 N at 2.04 Å (C–Cr–N 122°) and 12 Cr at 2.61 to 2.86 Å", "Cr2": "1 N at 1.93 Å, 1 C at 1.95 Å (N–Cr–C 132°) and 11 Cr at 2.43 to 2.90 Å", "Cr3": "1 N at 1.96 Å, 1 C at 1.97 Å (N–Cr–C 136°) and 12 Cr at 2.48 to 3.06 Å", "C": "6 Cr (2 at 1.95, 2 at 1.97 and 2 at 2.04 Å) [CCr₆ octahedron]", "N": "6 Cr (2 at 1.93, 2 at 1.96 and 2 at 2.04 Å) [NCr₆ octahedron]"}, "lowest_mixture_of_other_formulas": [{"formula": "Cr", "share_of_atoms": 0.438}, {"formula": "Cr3C2", "space_group": "Pnma", "share_of_atoms": 0.312, "formation_energy_eV_per_atom": -0.004, "structure_is_from": "the Materials Project"}, {"formula": "CrN", "space_group": "Fm-3m", "share_of_atoms": 0.25, "formation_energy_eV_per_atom": -0.862, "structure_is_from": "the Materials Project"}], "energy_above_that_mixture_meV_per_atom": 151}, "notes_on_the_results": {"notes": ["The states at the Fermi level are averaged over about 0.1 eV. Its bands overlap so little that this average may be what gives it most of them, so they and the Sommerfeld coefficient are only rough.", "The crystal's relaxation began in space group R-3 with 8 atoms in the primitive cell, and didn't keep that symmetry.", "The formation energy is relative to antiferromagnetic bcc Cr, graphite and N₂ molecules.", "It has no gap, as the valence and conduction bands overlap, by at least 0.10 eV."]}, "run_times": {"relaxation_and_ground_state": ["The learned potential PET-OMat, first guess at the structure, which DFT may not use (8 atoms): 9 s on 4 vCPUs (AMD EPYC).", "r²SCAN single point, 14 runs (8 atoms): from 10 s (5×5×5 k-mesh, spin-polarised) to 28 s (675 k-points, spin-polarised, light settings) on 4 vCPUs (AMD EPYC), summing to 4.3 min.", "r²SCAN single point, 25 runs: from 7 s (16 atoms, 256 k-points, spin-polarised, light settings) to 40 s (8 atoms, 900 k-points, spin-polarised) on 16 vCPUs (AMD EPYC), summing to 8.2 min.", "r²SCAN relaxation, 12 runs (spin-polarised): from 15 s (8 atoms, 432 k-points, 9 steps) to 62 s (16 atoms, 256 k-points, 10 steps) on 16 vCPUs (AMD EPYC), summing to 5.8 min.", "r²SCAN single point with band energies, 4 runs (16 atoms, 495 k-points, spin-polarised): from 29 s (bands at 67 k-points) to 52 s (bands at 311 k-points) on 16 vCPUs (AMD EPYC), summing to 2.7 min.", "Together these used 4.8 vCPU-hours."]}}